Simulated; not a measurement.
{"formula": "Ga2O3", "space_group": "Pbcn", "property": "point defect", "of": {"defect": "F on O's site", "site": ["O", "4c", 0, 0.9525, 0.25]}, "method": {"name": "HSE06 supercell at one k-point, with the atoms held where r²SCAN left them after a search in PBEsol, and corrected for its size", "program": "VASP 6.6.1, with our DFT code for the band gap and the permittivities, and pydefect 0.10.1 for the correction"}, "notes": ["Charges from +1 to −1 were calculated, in a supercell of 80 atoms whose images lie 10.0 Å apart. There, at one mean-value k-point, away from Γ, VASP relaxed eleven defect structures with PBEsol, and then, with r²SCAN, the best at each charge that the defect held. A relaxation stops, often at its first step in the second functional, once it is predicted to gain under 4 meV more in the first or 8 meV in the second, and that gain is counted. One that runs out of steps may have up to 50 meV left. The size correction (after Kumagai and Oba) uses a static permittivity of 13.2 to 19.3 by axis. Of two sites it is on the one that is lowest at a charge of +1, by 0.15 eV in PBEsol. Its other charges were started only there, and on another site its levels may differ.", "Only the nearest neighbours are listed, so longer bonds may be left out.", "The remaining notes are on the crystal's structure and ground state.", "The gap in r²SCAN is typically 20 to 30% too narrow, by our tests."], "caution": "Some of these results are doubtful; see the notes after them.", "structure": {"cell": {"a": 7.351, "b": 4.996, "c": 5.11}, "sites": [["Ga", "8d", 0.1138, 0.2473, 0.0286], ["O", "4c", 0, 0.9525, 0.25], ["O", "8d", 0.1538, 0.3925, 0.3971]], "relaxed_in": "r²SCAN", "starting_structure": "a calculated one from the Materials Cloud three-dimensional crystals database, as copied in the data set Massive Atomic Diversity"}, "values": {"host_band_gap_eV": 4.3, "stable_charges": [1, 0], "transition_levels": [{"charges": "+1/0", "above_valence_band_eV": 4.28, "below_conduction_band_eV": 0.01, "kind": "shallow donor"}]}, "ground_state": {"method": "r²SCAN", "program": "our DFT code", "energy_above_hull_meV_per_atom": 77, "magnetic_order": "none"}, "notes_on_the_results": {"notes": ["VASP then ran HSE06 on two of the defect's structures and on the perfect cell, with the atoms held. Those are the states that were stable in r²SCAN or might become so, and the hybrid hasn't tested any other charge. The valence-band top is the perfect cell's highest level, moved by r²SCAN's step from its k-point to the true top, and the gap of 4.3 eV is HSE06's by our DFT code.", "As the Fermi level rises through the gap, the defect's charge goes from +1 to 0. (+1/0) is shallow: no deeper state of its electron was found, and a hydrogen-like model with a calculated band mass of 0.24 free-electron masses binds it by roughly 0.013 eV. No negative state was found to be stable in the gap.", "Counting from the valence-band top, the study from r²SCAN's energies, in the same gap, has (+1/0) shallow, about 0.013 eV from the conduction-band bottom by a hydrogen-like model.", "At a charge of +1, it has 4 Ga at 2.03 to 2.22 Å, where O had 4 Ga at 1.93 to 2.04 Å.", "In HSE06 some of the charge is in a band at a charge of 0, so that state is left out.", "At a charge of −1 the extra electrons spread widely from each of the search's usual starting structures that settled in PBEsol, whose conduction band lies too low. So four distorted starting structures were relaxed again at a k-point where that band lies 1.06 eV higher. None gave a settled structure with those electrons localised in the gap. A DX centre isn't ruled out.", "These further numbers aren't settled. A state at a charge of 0 isn't counted, since some of the charge is in a band. If it is counted, then by HSE06's own states, at +1 and 0, (+1/0) lies 0.75 eV inside the conduction band. The energy of so spread an electron depends on the cell. At its one k-point, the perfect crystal's lowest empty level lies 1.10 eV above the conduction-band bottom, and the electron gains up to 0.17 eV by exchange with itself.", "A shallow level's depth isn't the hybrid's own, since the model takes its mass and permittivity from the study in r²SCAN. HSE06 often makes so wide a gap too narrow, by a few tenths of an eV or, in the widest, by over 2 eV, so levels may lie further from one edge or both than is given, and one just inside the true gap may be missed.", "The remaining notes are on the crystal's structure and ground state.", "The crystal lies 77 meV per atom above another structure of this formula, a measured one (COD 2004987) in space group C2/m."], "on_the_method": {"known_error": "Twenty donors' levels were 0.13 eV from measured ones on average, but the eight deeper than 0.1 eV were 0.3 off and the worst 1.2."}}, "run_times": {"this_property": ["Our DFT code, r²SCAN single point (20 atoms, 75 k-points): 8 s on 4 vCPUs (AMD EPYC).", "Our DFT code, HSE06 single point with band energies (20 atoms, 36 k-points, bands at 4 k-points): 67 s on 16 vCPUs (AMD EPYC).", "Our DFT code, r²SCAN single point with band energies (20 atoms, 96 k-points, bands at 4 k-points): 11 s on 4 vCPUs (AMD EPYC).", "Our DFT code, r²SCAN DFPT Γ-point phonons, permittivity and Born charges with their ground state (20 atoms, 75 k-points, further k-points of its own for the field's response): 37 s on 16 vCPUs (AMD EPYC).", "pydefect, finite-size charge corrections, 11 runs: 2 to 3 s each on 4 vCPUs (AMD EPYC), summing to 24 s.", "Its runs, timed or not, include those on the perfect crystal, and the semilocal search for the defect's structures."]}}